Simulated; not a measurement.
{"formula": "Sr2MgNbO6", "space_group": "Fm-3m", "property": "magnetocrystalline anisotropy and orbital moments", "method": {"name": "r²SCAN with spin–orbit coupling, by second variation with a local stand-in for r²SCAN's exchange–correlation kernel in the spins' response", "program": "dft", "known_error": "On 20 ferromagnetic metals in our tests, given their measured structures and orders, it had the measured easy direction for 15 and the anisotropy constant within a factor of two for 10, but another order can reverse its sign."}, "notes": ["These values belong to the calculated collinear order, which may well not be the real one, and another order would have others.", "The finest k-mesh has 343 points, with 80 empty bands and a smearing of 0.1 eV.", "By its cubic symmetry the crystal has no anisotropy of second order.", "The remaining notes are on the crystal's structure and ground state.", "r²SCAN can give a metal moments that are too large, or that the real one lacks, and can choose the wrong order."], "caution": "The crystal's structure or ground state is in some doubt; see the notes after the results.", "values": {"anisotropy_constant_MJ_per_m3": null}, "structure": {"cell": {"a": 8.004}, "sites": [["Sr", "8c", 0.25, 0.25, 0.25], ["Mg", "4a", 0, 0, 0], ["Nb", "4b", 0.5, 0.5, 0.5], ["O", "24e", 0.2537, 0, 0]], "relaxed_in": "r²SCAN", "starting_structure": "a calculated one from the Open Quantum Materials Database"}, "ground_state": {"method": "r²SCAN", "program": "dft", "energy_above_hull_meV_per_atom": 91, "magnetic_order": "ferromagnetic"}, "notes_on_the_results": {"notes": ["None of the figures below is given as a value, since it is an oxide or a halide that comes out as a metal, which is often false and then spoils the anisotropy.", "Spin–orbit coupling is added to the collinear state by second variation. In r²SCAN the spin moments within atomic spheres are Nb −0.03, O 0.17 μB. The net spin moment gives μ₀M = 0.09 T.", "Orbital moments within atomic spheres are all under 0.002 μB.", "The remaining notes are on the crystal's structure and ground state.", "The crystal's carriers and moments are those of holes in its anions' p bands. A functional without exact exchange spreads such holes too far, and so can a hybrid on the same symmetric structure. A real crystal would probably trap them, on single anions or in bonds between two, and not be a magnetic metal."]}, "run_times": {"this_property": ["r²SCAN single point with force-theorem magnetic anisotropy (10 atoms, 7×7×7 k-mesh, spin-polarised): 40 s on 4 vCPUs (Intel Xeon)."]}}